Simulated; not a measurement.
{"formula": "MgZn4Al", "space_group": "F-43m", "property": "electric field gradients and quadrupole couplings", "method": {"name": "r²SCAN", "program": "dft", "known_error": "In our tests on 74 crystals, 83 quadrupole couplings of various elements lay typically 10% from the measured ones, and within 25% four times in five, though small ones can be far off."}, "notes": ["The gradients are for atoms at rest. Vzz is the tensor's principal value of largest size. A coupling is the size of eQVzz/h, for the isotope's tabulated quadrupole moment Q (Stone, IAEA, INDC(NDS)-0833, 2021)."], "values": {"sites": {"Mg": {"Vzz_1e21_V_per_m2": 0.0}, "Zn": {"Vzz_1e21_V_per_m2": -2.0, "asymmetry": 0.0, "Vzz_axis": "along ⟨111⟩", "isotope": "67Zn", "quadrupole_coupling_size_MHz": 5.9, "highest_NQR_line_MHz": 1.77}, "Al": {"Vzz_1e21_V_per_m2": 0.0}}}, "structure": {"cell": {"a": 7.22}, "sites": [["Mg", "4a", 0, 0, 0], ["Zn", "16e", 0.6252, 0.6252, 0.6252], ["Al", "4c", 0.25, 0.25, 0.25]], "relaxed_in": "r²SCAN", "starting_structure": "a calculated one from the Alexandria database"}, "ground_state": {"method": "r²SCAN", "program": "dft", "energy_above_hull_meV_per_atom": 84, "magnetic_order": "none"}, "notes_on_the_results": {"notes": ["Among the atoms of Zn, Vzz lies along 4 different directions."]}, "run_times": {"this_property": ["r²SCAN single point with electric field gradients, 2 runs (6 atoms): 10 s (2,000 k-points) and 14 s (16×16×16 k-mesh) on 4 vCPUs (AMD EPYC)."]}}